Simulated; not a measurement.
{"formula": "CaZnZr2N4", "space_group": "Cmcm", "property": "effective masses", "method": {"name": "r²SCAN without spin–orbit coupling or phonons, as the bare bands' conductivity masses, averaged over each edge's carriers at 300 K", "program": "The DFT code and BoltzTraP2 26.3.1", "known_error": "In our tests against HSE06 with spin–orbit coupling, r²SCAN's mean masses were 8% off for the electrons of 12 semiconductors and 13% off for the holes of nine, which were mostly too light."}, "notes": ["A carrier's mass is the harmonic mean over directions.", "The distance to the next band is the least at one k-point, among the states within 0.1 eV of the edge.", "Coordinates of k are in the reciprocal axes of the conventional cell."], "structure": {"cell": {"a": 3.292, "b": 10.957, "c": 11.327}, "sites": [["Ca", "4c", 0, 0.101, 0.25], ["Zn", "4c", 0, 0.8385, 0.25], ["Zr", "8f", 0, 0.3667, 0.0506], ["N", "4a", 0, 0, 0], ["N", "4c", 0, 0.4403, 0.25], ["N", "8f", 0, 0.2608, 0.6059]], "relaxed_in": "r²SCAN", "starting_structure": "a calculated one from the Alexandria database"}, "values": {"electron_mass_mₑ": 0.64, "electron_masses_by_direction_mₑ": {"along a": 0.33, "along b": 0.87, "along c": 2.0}, "electron_density_of_states_mass_mₑ": 0.82, "effective_density_of_conduction_states_at_300_K_per_cm3": 1.9e+19, "conduction_bottom_at": "zone-boundary point k = (0, 1, 0)", "distance_to_the_next_conduction_band_eV": 0.07, "hole_mass_mₑ": 1.2, "hole_masses_by_direction_mₑ": {"along c": 0.67, "along a": 1.4, "along b": 3.4}, "hole_density_of_states_mass_mₑ": 2.2, "effective_density_of_valence_states_at_300_K_per_cm3": 8.4e+19, "valence_top_at": "Γ", "distance_to_the_next_valence_band_eV": 0.0}, "ground_state": {"method": "r²SCAN", "program": "dft", "energy_above_hull_meV_per_atom": 47, "magnetic_order": "none"}, "notes_on_the_results": {"notes": ["Two bands meet at the valence top, to within 5 meV.", "The remaining notes are on the crystal's structure and ground state.", "At its size, the gap in r²SCAN is typically 20 to 40% too narrow, by our tests, and can be under half the real one."]}, "run_times": {"this_property": ["r²SCAN single point with band energies, 6 runs (16 atoms, 180 k-points): from 9 s (bands at 68 k-points) to 19 s (bands at 320 k-points) on 16 vCPUs (AMD EPYC), summing to 85 s.", "BoltzTraP2, band interpolation and Boltzmann transport (16 atoms, 6 bands, 754 irreducible k-points): 29 s on 4 vCPUs (AMD EPYC).", "Together these used 25 vCPU-minutes."]}}